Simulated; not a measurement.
{"formula": "MnPd3", "space_group": "I4/mmm", "property": "dilute substitutional solute", "of": {"solute": "Co"}, "method": {"name": "r²SCAN supercell, relaxed in a fixed cell and corrected for its strain", "program": "dft", "known_error": "In pure non-magnetic metals, plain r²SCAN missed 22 measured heats of solution by 0.13 eV on average and up to 0.5, 32 changes of volume by 0.6 Å³ and up to 3.8, with transition metals' the worst, and 18 bindings with a vacancy by 0.07 eV and up to 0.2, and all three heats at saturation were 0.3 to 0.7 eV too high; no compound was checked; no magnet was checked in this functional."}, "notes": ["One atom of Co took the place of one of Pd or Mn in an antiferromagnetic supercell of 80 atoms that repeats every 8.7 Å, and the atoms were relaxed in the fixed cell. Each of four unlike sites was calculated.", "An element's sites are numbered in the order in which the structure lists them.", "The remaining notes are on the crystal's structure and ground state.", "r²SCAN can give a metal moments that are too large, or that the real one lacks, and can choose the wrong order."], "values": {"replaces": "Pd", "site": ["Pd", "4c", 0, 0.5, 0], "heat_of_solution_from_its_element_eV": 0.17, "chemical_potential_of_the_replaced_atom_for_that_heat_from_its_element_eV": -0.09, "heat_of_solution_at_saturation_eV": 0.17, "change_of_volume_Å3_per_solute_atom": -3.0, "solute_moment_μB": 2.3}, "structure": {"cell": {"a": 3.897, "c": 15.654}, "sites": [["Mn", "4e", 0, 0, 0.1243], ["Pd", "4c", 0, 0.5, 0], ["Pd", "4d", 0, 0.5, 0.25], ["Pd", "4e", 0, 0, 0.3749]], "relaxed_in": "r²SCAN", "starting_structure": "a measured one from the Crystallography Open Database"}, "ground_state": {"method": "r²SCAN", "program": "dft", "energy_above_hull_meV_per_atom": 0, "magnetic_order": "antiferromagnetic"}, "notes_on_the_results": {"notes": ["Its heat of solution on Pd1 is 0.17 eV, counted from ferromagnetic fcc Co (space group Fm-3m, lower in r²SCAN than its usual form). That is for the growth of the host that favours the solute most, with a chemical potential, counted from the element at 0 K, of −0.09 eV for Pd, in equilibrium with solid MnPd₂ from the Materials Project. The heat would be 0.24 eV on Pd3, 0.27 eV on Mn and 0.52 eV on Pd2, in the growth that favours each. So those differences needn't be site preferences. The Co prefers the site of Pd1 to that of Mn by 0.21 eV where the host is grown poorest in Pd, and the site of Pd1 to that of Mn by 0.06 eV where it is poorest in Mn. None of the compounds of Co that were calculated would form first in that growth, so the heat at saturation is the same. The higher the heat at saturation, the less dissolves. r²SCAN puts the magnetic metal Co too low in energy beside many of its compounds, so a heat that is counted from it may be some tenths of an eV too high, above all where the solute loses its moment.", "With the Co on Pd1, relaxing moves the nearest atoms: 4 Mn by 0.03 Å outwards; 8 Pd by 0.07 Å inwards. The Co stays on the site, and as nearest neighbours has 8 Pd at 2.69 Å and 4 Mn at 2.78 Å. By the cell's stress and the host's bulk modulus, each atom of Co would shrink the crystal by 3.0 Å³, or 20% of a mean atom's volume. The Co has a moment of 2.28 μB. A real solute's may fluctuate or be screened, which this calculation can't show, and its size and heat depend on it. The cell has a net moment of 2.15 μB, along the solute's.", "On Pd3 the Co would change the volume by −3.0 Å³, has a moment of 2.27 μB, and has 8 Pd at 2.69 Å and 4 Mn at 2.78 Å. On Mn it would change the volume by −2.4 Å³, has a moment of 2.30 μB, and has 12 Pd at 2.74 Å. On Pd2 it would change the volume by −2.4 Å³, has a moment of 2.21 μB, and has 8 Pd at 2.66 to 2.74 Å and 4 Mn at 2.74 to 2.84 Å.", "No site between the atoms was calculated. Each cell was relaxed again after the Co had been pushed 0.3 Å off its place, so that no symmetry could hold it. That gained no more than 0.02 eV. A lower form may still have been missed. Zero-point motion and the entropy of vibrations are left out."]}, "run_times": {"this_property": ["Choice of a supercell: 2 s on 16 vCPUs (AMD EPYC).", "r²SCAN single point (16 atoms, 700 k-points, spin-polarised): 3.2 min on 16 vCPUs (AMD EPYC).", "r²SCAN single point, 11 runs (spin-polarised): from 2.4 min (80 atoms, 18 k-points) to 20 min (80 atoms, 140 k-points) on 16 vCPUs (AMD EPYC), summing to 71 min.", "r²SCAN single point, 3 runs (80 atoms, 140 k-points, spin-polarised): 15 to 27 min each on 32 vCPUs, summing to 61 min.", "r²SCAN relaxation in a fixed cell, 12 runs (80 atoms, 18 k-points, spin-polarised): from 2.5 min (4 steps) to 17 min (5 steps) on 16 vCPUs (AMD EPYC), summing to 86 min.", "Together these used 75 vCPU-hours.", "Its runs, timed or not, include those on the perfect crystal, but not any shared ones behind its elements' energies and its competing phases."]}}